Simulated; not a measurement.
{"formula": "FeTaSe4", "space_group": "P2/m", "property": "altermagnetism and spin splitting", "method": {"name": "r²SCAN+rVV10", "program": "dft", "known_error": "Its classing of a given order agreed with a second analysis for all 137 antiferromagnets in our tests, so it is as sure as the calculated order and structure."}, "notes": ["These values belong to the calculated collinear order, which may well not be the real one, and another order would have others.", "The values leave out spin–orbit coupling.", "The remaining notes are on the crystal's structure and ground state.", "Without a U, r²SCAN+rVV10 can turn an insulating sulfide or selenide with moments into a metal, as r²SCAN did GaV₄S₈ in our tests, though most such metals had no gap in HSE06 either.", "r²SCAN+rVV10 can give a metal moments that are too large, or that the real one lacks, and can choose the wrong order."], "caution": "The crystal's structure or ground state is in some doubt; see the notes after the results.", "values": {"is_altermagnet": false, "largest_spin_moment_within_a_sphere_μB": 3.56}, "structure": {"cell": {"a": 6.239, "b": 3.558, "c": 6.031, "beta": 90.39}, "sites": [["Fe", "1a", 0, 0, 0], ["Ta", "1e", 0.5, 0.5, 0], ["Se", "2m", 0.3355, 0, 0.7408], ["Se", "2n", 0.1646, 0.5, 0.2428]], "relaxed_in": "r²SCAN+rVV10", "starting_structure": "a calculated one from the Alexandria database"}, "ground_state": {"method": "r²SCAN+rVV10", "program": "dft", "energy_above_hull_meV_per_atom": 58, "magnetic_order": "antiferromagnetic"}, "notes_on_the_results": {"notes": ["In the calculated order, spins are opposed in all of the Fe–Fe pairs at 3.56 Å. The real crystal's pattern can be another.", "It isn't an altermagnet, since a translation takes one spin's atoms to the other's, which makes the two spins' bands the same at every k-point. None of the orders that were searched is one.", "The remaining notes are on the crystal's structure and ground state.", "The crystal's relaxation moved far from the starting structure.", "Another structure of this formula, one built by analogy with a form of TaRuTe₄, in space group Pmn2_1, lies 39 meV per atom below the crystal."]}}